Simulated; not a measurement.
{"formula": "Ca5Pt2Bi", "space_group": "I4/mcm", "property": "relaxed structure and formation energy", "method": {"name": "r²SCAN", "program": "dft", "known_error": "On alloys and other crystals with few anions or none in our tests, it missed measured formation enthalpies by 0.05 eV per atom and volumes by 1.5% on average. Its competing phases and elements may have used any of our builds. Put on one zero, their energies agreed within 0.13 meV per atom in nine of ten, but about one magnetic run in fifty ended in another state."}, "notes": ["A learned potential took the relaxation's first steps, and DFT finished it. No distortion of lower symmetry was looked for, except any that an order of spins or orbitals brings, so the crystal may be unstable against one.", "The values with spin–orbit coupling rest on a further run, with no atom moved. All the others leave it out. In our tests on four compounds of Pb, formation energies lay 0.12 eV per atom below measured enthalpies on average without the coupling, and 0.03 below with it.", "The hull is built from a list of measured and predicted phases of these elements, in the same method. Most of those were relaxed by a learned potential and then loosely by DFT, which in a few left the potential's cell as it was.", "In our tests the cohesive energies of 22 transition metals missed by 0.4 eV per atom on average, and a compound carries its elements' errors in proportion.", "Without spin–orbit coupling, which lowers free atoms of Tl, Pb, Bi and Po, the cohesive energy is too high.", "The states at the Fermi level are averaged over about 0.1 eV.", "A label such as Ca1 counts that element's sites, in the structure's order.", "The formation energy is relative to fcc Ca, fcc Pt and rhombohedral Bi.", "Our list of phases has no other structure of this formula, so none was compared."], "structure": {"cell": {"a": 7.827, "c": 14.707}, "sites": [["Ca", "4c", 0, 0, 0], ["Ca", "16l", 0.1707, 0.6707, 0.1313], ["Pt", "8h", 0.3758, 0.8758, 0], ["Bi", "4a", 0, 0, 0.25]], "relaxed_in": "r²SCAN", "before_relaxation": {"source": "a calculated one, made by putting other elements into a structure from the Materials Project or the Crystallography Open Database and relaxing it with the learned potential PET-OMat", "space_group": "I4/mcm", "cell": {"a": 7.918, "c": 14.605}, "sites": [["Ca", "4c", 0, 0, 0], ["Ca", "16l", 0.1671, 0.6671, 0.1315], ["Pt", "8h", 0.3721, 0.8721, 0], ["Bi", "4a", 0, 0, 0.25]]}}, "values": {"formation_energy_eV_per_atom": -0.926, "energy_above_hull_meV_per_atom": 6, "cohesive_energy_eV_per_atom": 3.93, "band_gap_eV": 0.0, "states_at_fermi_level_per_eV_per_atom": 0.63, "unenhanced_sommerfeld_coefficient_mJ_per_K2_per_mol_of_atoms": 1.49, "density_g_per_cm3": 5.89, "volume_Å3_per_atom": 28.16, "magnetic_order": "none", "formation_energy_with_spin_orbit_eV_per_atom": -0.895, "band_gap_with_spin_orbit_eV": 0.0, "states_at_fermi_level_with_spin_orbit_per_eV_per_atom": 0.61, "dimensions_of_bonding": 3, "is_polar": false, "nearest_neighbours_Å": {"Pt–Pt": 2.75, "Ca–Pt": 2.98, "Ca–Bi": 3.39}, "neighbours": {"Ca1": "4 Pt at 3.10 Å, 8 Ca at 3.49 Å and 2 Bi at 3.68 Å", "Ca2": "3 Pt (1 at 2.98 and 2 at 3.03 Å), 2 Bi at 3.39 Å and 5 Ca at 3.49 to 3.91 Å", "Pt": "1 Pt at 2.75 Å and 8 Ca (2 at 2.98, 4 at 3.03 and 2 at 3.10 Å)", "Bi": "10 Ca (8 at 3.39 and 2 at 3.68 Å)"}, "lowest_mixture_of_other_formulas": [{"formula": "Ca3Pt2", "space_group": "R-3", "share_of_atoms": 0.5, "formation_energy_eV_per_atom": -0.911, "structure_is_from": "the Materials Project"}, {"formula": "Ca5Bi3", "space_group": "Pnma", "share_of_atoms": 0.333, "formation_energy_eV_per_atom": -1.042, "structure_is_from": "the Materials Project"}, {"formula": "Ca7Pt3", "space_group": "Pnma", "share_of_atoms": 0.167, "formation_energy_eV_per_atom": -0.769, "structure_is_by_analogy": true}], "energy_above_that_mixture_meV_per_atom": 6}, "notes_on_the_results": {"notes": ["The relaxed crystal is itself among the listed phases, one from Alexandria.", "The relaxation ended with a net 0.40 μB in its cell of 16 atoms, which counts as only a trace, so the final run had no spin."]}, "run_times": {"relaxation_and_ground_state": ["The learned potential PET-MAD, first guess at the structure, which DFT may not use (16 atoms): 17 s on 4 vCPUs (AMD EPYC).", "r²SCAN single point, 4 runs (16 atoms): from 10 s (75 k-points, light settings) to 28 s (3×3×3 k-mesh, spin-polarised) on 4 vCPUs (Intel Xeon), summing to 88 s.", "r²SCAN relaxation, 2 runs (16 atoms, 5×5×5 k-mesh, spin-polarised, 6 steps): 36 to 42 s each on 16 vCPUs (AMD EPYC).", "r²SCAN single point with band energies (16 atoms, 5×5×5 k-mesh, bands at 61 k-points): 17 s on 16 vCPUs (AMD EPYC).", "r²SCAN single point with density of states (16 atoms, 75 k-points, 600-point k-mesh for the density of states): 17 s on 16 vCPUs (AMD EPYC).", "r²SCAN+SOC single point with density of states (16 atoms, 75 k-points, 600-point k-mesh for the density of states): 43 s on 16 vCPUs (AMD EPYC).", "Together these used 48 vCPU-minutes."]}}